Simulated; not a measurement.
{"formula": "Ti4MnRu5", "space_group": "P4/mmm", "property": "Mössbauer parameters", "of": {"nucleus": "99Ru"}, "method": {"name": "r²SCAN", "program": "dft", "known_error": "In our tests its isomer shifts missed 11 measured ones by 0.06 mm/s on average, of a range of 1.9."}, "notes": ["The parameters are for atoms at rest. Velocities are for the γ ray of 89.4 keV. The coupling is eQVzz, for the excited level's tabulated quadrupole moment Q of +231 mb (Stone, IAEA, INDC(NDS)-0833, 2021). A site's number counts its element's sites in the structure's order.", "The hyperfine field rests on the calculated magnetic order, leaves out its orbital and dipolar parts, which can be as large, and isn't given as a value. In our tests on two oxides, with parallel spins, it was 0.9 and 2.9 times the measured one.", "The isomer shift is against Ru metal, from the density at the nucleus by a straight line that is fitted to the measured shifts of 11 sites. Four of those are complex ions, which we calculated in salts of our own choice. We haven't compared this nucleus's calculated couplings with measured ones.", "The gradients are those of the magnetic state, whose order, uneven filling of the orbitals or slight distortion can give a site a gradient or an asymmetry that the structure's symmetry forbids.", "The remaining notes are on the crystal's structure and ground state.", "A non-collinear magnetic order, of which none was calculated, may be lower.", "r²SCAN can give a metal moments that are too large, or that the real one lacks, and can choose the wrong order."], "caution": "Some of these results are doubtful; see the notes after them.", "values": {"sites": {"Ru1": {"isomer_shift_mm_per_s": 0.03, "quadrupole_coupling_mm_per_s": -0.01, "contact_hyperfine_field_T": null}, "Ru2": {"isomer_shift_mm_per_s": -0.09, "quadrupole_coupling_mm_per_s": 0.05, "contact_hyperfine_field_T": null}, "Ru3": {"isomer_shift_mm_per_s": 0.02, "quadrupole_coupling_mm_per_s": 0.04, "Vzz_1e21_V_per_m2": 0.5, "asymmetry": 0.21, "Vzz_axis": "along c", "contact_hyperfine_field_T": null}}, "mean_isomer_shift_mm_per_s": -0.02}, "structure": {"cell": {"a": 3.063, "c": 15.25}, "sites": [["Ti", "2g", 0, 0, 0.1957], ["Ti", "2g", 0, 0, 0.3985], ["Mn", "1a", 0, 0, 0], ["Ru", "1d", 0.5, 0.5, 0.5], ["Ru", "2h", 0.5, 0.5, 0.1025], ["Ru", "2h", 0.5, 0.5, 0.3004]], "relaxed_in": "r²SCAN", "starting_structure": "a calculated one from the Alexandria database"}, "ground_state": {"method": "r²SCAN", "program": "dft", "energy_above_hull_meV_per_atom": 6, "magnetic_order": "antiferromagnetic"}, "notes_on_the_results": {"notes": ["At Ru1, a coarser mesh of k-points changes the quadrupole coupling by 0.01 mm/s.", "So its gradient, in 10²¹ V/m², isn't given as a value: Vzz = −0.067 at right angles to c and η = 0.52.", "At Ru1 the calculation gives a contact hyperfine field of size 0.7 T.", "At Ru2, a coarser mesh of k-points changes the quadrupole coupling by 0.02 mm/s.", "So its gradient, in 10²¹ V/m², isn't given as a value: Vzz = +0.64 at 49° to its shortest bond (to Ti) and η = 0.64.", "At Ru2 the calculation gives a contact hyperfine field of size 5.1 T.", "At Ru3, a coarser mesh of k-points changes the quadrupole coupling by 0.01 mm/s.", "At Ru3 the calculation gives a contact hyperfine field of size 2.2 T.", "By Löwdin's projections, Ru1's d orbitals hold 7.43 electrons, and dxy + dx²−y² − (dxz + dyz)/2 − dz² is 0.00, with z along the axis of Vzz; Ru2's d orbitals hold 7.51 electrons, and dxy + dx²−y² − (dxz + dyz)/2 − dz² is +0.03, with z along the axis of Vzz; Ru3's d orbitals hold 7.43 electrons, and dxy + dx²−y² − (dxz + dyz)/2 − dz² is +0.01, with z along the axis of Vzz. These counts move charge from anions to cations, so they compare only between sites with like neighbours, and to about 0.03 electron. A positive imbalance makes Vzz more positive, but uneven p orbitals, which aren't counted, often outweigh it.", "The remaining notes are on the crystal's structure and ground state.", "In its magnetic order, a distortion shifts atoms by up to 0.02 Å, which is averaged out in the structure that is given."]}, "run_times": {"this_property": ["r²SCAN single point with electric field gradients, 2 runs (40 atoms, spin-polarised): 67 s (96 k-points) and 88 s (180 k-points) on 16 vCPUs (AMD EPYC).", "r²SCAN single point (40 atoms, 180 k-points, spin-polarised): 2.8 min on 16 vCPUs (AMD EPYC).", "Together these used 86 vCPU-minutes."]}}